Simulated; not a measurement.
{"formula": "Zn2Ga3Al7", "space_group": "P2/m", "property": "orbital make-up of the electronic states", "method": {"name": "r²SCAN, with Löwdin's projections of the states", "program": "our DFT code", "known_error": "In our tests on 61 crystals, our DFT code and VASP agreed within 0.05 eV on a centre and 1 point on a share nine times in ten, but another choice of orbitals often changes a share by 10 to 60% of itself, and typically moves a centre by 0.1 eV, or by 0.3 for an early metal's d and 0.7 for a metal's p."}, "notes": ["Our DFT code projects the states on free atoms' orbitals, made orthogonal by Löwdin's method, and our own script averages over energy, so counts and shares are approximate.", "A shell's centre is the mean energy of the middle 80% of its filled states, over all its element's atoms, and its marks are the means around their 10% and 90% points. Its count includes its share of the bonds, so a formally empty shell has one too.", "In our tests against measurement (in arXiv:1505.05245 and arXiv:2007.11150), r²SCAN put the d states of Zn and Cd 1.6 to 3.2 eV too high.", "Energies are from the Fermi level, and states are counted down to −17 eV. A shell may have gaps between its marks, so its centre is a mean and needn't be a level. Weight in a distant band can pull a mark far out, and the centre too.", "Densities of states are of both spins, and are converged to about 5%, except beside narrow peaks and in dips. Those at the Fermi level are averaged over about 0.1 eV, so beside a steep edge they take in its tail.", "The rest of the states lies in shells that aren't named, such as most elements' outer s, or in no orbital, as between the atoms. Most metals' empty p shells aren't projected on, so their neighbours' counts and shares take in part of that weight."], "caution": "The crystal's structure or ground state is in some doubt; see the notes after the results.", "structure": {"cell": {"a": 4.998, "b": 2.872, "c": 13.883, "beta": 89.1}, "sites": [["Zn", "2m", 0.3441, 0, 0.6706], ["Ga", "1a", 0, 0, 0], ["Ga", "2n", 0.1412, 0.5, 0.32], ["Al", "1e", 0.5, 0.5, 0], ["Al", "2m", 0.2532, 0, 0.4749], ["Al", "2m", 0.331, 0, 0.1626], ["Al", "2n", 0.1811, 0.5, 0.8345]], "relaxed_in": "r²SCAN", "starting_structure": "a calculated one from the Alexandria database"}, "values": {"filled_shells": {"Zn 3d": {"electrons_per_atom": 10.0, "centre_eV": -7.75, "lower_mark_eV": -8.1, "upper_mark_eV": -7.3}, "Ga 4s": {"electrons_per_atom": 1.2, "centre_eV": -5.97, "lower_mark_eV": -10.5, "upper_mark_eV": -1.2}, "Ga 4p": {"electrons_per_atom": 2.3, "centre_eV": -4.35, "lower_mark_eV": -8.9, "upper_mark_eV": -0.8}, "Al 3p": {"electrons_per_atom": 2.1, "centre_eV": -4.44, "lower_mark_eV": -9.2, "upper_mark_eV": -0.8}}, "states_at_the_fermi_level_per_eV_per_atom": 0.33, "mean_states_per_eV_per_atom_in_ranges_from_the_fermi_level": {"−1.5 to 0 eV": 0.34, "−0.3 to 0 eV": 0.33, "0 to 0.3 eV": 0.33, "0 to 1.5 eV": 0.37}, "shares_at_the_fermi_level_percent": {"Al 3p": 40, "Ga 4p": 19, "Ga 4s": 8, "Zn 3d": 1, "the rest": 33}, "states_at_the_fermi_level_per_eV_per_atom_of_its_element": {"Zn 3d": 0.012, "Ga 4s": 0.11, "Ga 4p": 0.26, "Al 3p": 0.23}}, "ground_state": {"method": "r²SCAN", "program": "our DFT code", "energy_above_hull_meV_per_atom": 114, "magnetic_order": "none"}, "notes_on_the_results": {"notes": ["Within 1.5 eV of the Fermi level the density of states, per eV and atom and averaged over about 0.1 eV, is highest (0.42) at the upper end of that range. Within 1.5 eV of the Fermi level it is lowest (0.31) at +0.20 eV.", "The remaining notes are on the crystal's structure and ground state.", "The crystal's relaxation moved far from the starting structure."]}, "run_times": {"this_property": ["Our DFT code, r²SCAN single point with density of states (12 atoms, 252 k-points, 1,495-point k-mesh for the density of states): 31 s on 16 vCPUs (AMD EPYC)."]}}